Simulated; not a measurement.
{"formula": "Zr4C2S", "space_group": "R-3m", "property": "optical response and colour of a metal", "method": {"name": "r²SCAN", "program": "dft", "known_error": "In our tests on 21 metals, its reflectance near 633 nm missed the measured one by 4 percentage points in the median, but by 19 to 28 in copper, TiN and AuAl₂, and in an earlier test by 38 in VN."}, "notes": ["The spectrum is that of independent particles, without local fields or spin–orbit coupling. The free electrons' damping isn't calculated, but taken as 0.1 eV. The transitions between bands are smeared by 0.1 eV, and their lifetimes, which would smooth peaks and dips, are left out.", "A reflectance is a flat surface's at normal incidence, and the colour is that of its mirror reflection in daylight. They and ε are means over polarisations. The film is free-standing and has that mean ε, and the sunlight is AM1.5G. The sphere is far smaller than the wavelength, and a value for a range is a mean over photon energy. The dip is the lowest clear local minimum from 390 to 750 nm, and its place is only rough.", "These are the figures of the magnetic order that is given, and can change much with that order. The plasma energy and colour can be far off if the moments are false.", "The lowest plasmon is taken as the first energy at which ε₁ rises through zero with an ε₂ under 2, or under 5 if that zero is sharp. The strongest peak of energy loss can lie far higher. Over 8 eV ε₁ often grazes zero, so the plasmon can be many eV wide, and another zero could have counted. Its energy hasn't been tested against measurement."], "caution": "The crystal's structure or ground state is in some doubt; see the notes after the results.", "values": {"unscreened_plasma_energy_of_free_electrons_eV": 2.01, "least_unscreened_plasma_energy_over_polarisations_eV": 0.92, "polarisation_of_plasmon_and_onset": "across c", "lowest_plasmon_eV": 19.27, "interband_onset_eV": null, "reflectance_percent": {"450 nm": 37, "550 nm": 37, "633 nm": 46, "650 nm": 48}, "permittivity_at_633_nm": {"ε1": 0.01, "ε2": 12}, "dip_in_reflectance": {"wavelength_nm": 480, "reflectance_percent": 36}, "interband_ε2": {"0.5 eV": 10, "0.75 eV": 35, "1 eV": 41, "1.25 eV": 29, "1.5 eV": 25, "2 eV": 12, "3 eV": 11, "5 eV": 9.5}, "colour_CIELAB": {"L*": 68, "a*": 5, "b*": 3, "C*": 5}, "sunlight_absorbed_by_an_opaque_piece_percent": 50, "daylight_through_a_10_nm_film_percent": 39, "width_of_hyperbolic_range_eV": 0.0, "absorption_of_a_small_sphere_in_water_um2_per_um3": {"400 to 700 nm": 16, "700 to 1350 nm": 5.1}, "mean_interband_ε2_from_800_to_2500_nm": 31}, "structure": {"cell": {"a": 3.397, "c": 34.382}, "sites": [["Zr", "6c", 0, 0, 0.1257], ["Zr", "6c", 0, 0, 0.2798], ["C", "6c", 0, 0, 0.4217], ["S", "3a", 0, 0, 0]], "relaxed_in": "r²SCAN", "starting_structure": "a calculated one from the Alexandria database"}, "ground_state": {"method": "r²SCAN", "program": "dft", "energy_above_hull_meV_per_atom": 42, "magnetic_order": "ferromagnetic", "kind_of_order_is_decided_in_this_method": false}, "notes_on_the_results": {"notes": ["The free electrons' plasma energy is 2.01 eV (2.4 across c and 0.9 along c). The plasmon is given for light polarised across c, where the crystal conducts best. That polarisation's ε₁ first rises through zero at 0.35 eV, but with an ε₂ of 33 that is too damped to count as a plasmon. The lowest zero that is sharp, or has little loss, is the plasmon at 19.27 eV.", "Up to 8 eV, the mean ε₂ of the transitions between bands has a local peak of 53 at 0.9 eV. For light polarised across c, the ε₂ of the transitions between bands is already over 1 at 0.3 eV, the lowest energy that is looked at, so no onset is given. A clear window, in which it stays under 1 just above the plasmon, is looked for only where the plasmon lies under 5 eV.", "At 633 nm, by axis, ε is −0.24 + 11i across c and 0.51 + 15i along c. Depending on the polarisation, it reflects 44% across c and 49% along c, a contrast of 5 points.", "The absorption of a small sphere of it in water has no strong, clear peak between 0.5 and 5 eV, but rises to 45 μm² per μm³ by 5 eV. The sphere's plasmon needs ε₁ near −3.5 and a small ε₂.", "From 0.96 eV to 1.97 eV, ε₁ is negative for one polarisation and positive for another, and that is the widest of several such stretches. But to count as hyperbolic it has to be larger in size than ε₂ in both, and no such range is 0.05 eV wide. Within that stretch it comes nearest at 1.57 eV, where ε is −6.7 + 21i across c and 7.9 + 25i along c.", "The remaining notes are on the crystal's structure and ground state.", "The magnetic order is undecided, since a rougher run with opposed spins, which are slight within the atomic spheres, ended near or below parallel spins and wasn't followed up. DFT often gives a metal weak moments that the real one lacks, so this one's may not be real."]}, "run_times": {"this_property": ["r²SCAN single point with independent-particle optics (7 atoms, 1,024 k-points, 87 bands, k·p interpolation between the k-points, spin-polarised): 27 s on 16 vCPUs (AMD EPYC)."]}}